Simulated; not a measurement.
{"series": "The ions of Ir(O)X, in the gas", "what_changes": "the ligand X", "about": "These values are gathered from the members' own records, and the series may have further members that aren't given here. A pair of members is compared in the methods that have both. The methods disagree on it if two put it in opposite orders, each by more than any stated margin, and it's otherwise too close to tell if one is within that margin. Signs are counted likewise. A percentage is null where the mean size is within the margin. Agreement between methods doesn't show that they're right.", "quantities": [{"quantity": "the vertical ionisation energy, in eV", "methods_and_checks": ["Single points in PySCF, in a triple-zeta basis with diffuse functions (quadruple zeta for CCSD(T)), on ωB97X-D3(BJ) structures, with a shared spin–orbit shift and, unless the value is vertical, zero-point energy. A member may never have been made. The check that follows covers only the members that are marked as within it. On 24 measured vertical ionisation energies of transition metals' compounds (d⁰ and d¹⁰ halides and oxides, metallocenes and two carbonyls), ωB97M-V is off by a mean of 0.22 eV (2.3%), which passes the limit of 5% that was set beforehand, as do its trends."], "members": [{"member": "Ir(O)H (X = H)", "ωB97M-V": 9.37, "PBE0-D3(BJ)": 9.33, "r²SCAN-D4": 9.36, "B2GP-PLYP-D3(BJ)": 9.48, "CCSD(T)": 9.41}, {"member": "IrOF (X = F)", "ωB97M-V": 10.6, "PBE0-D3(BJ)": 10.58, "r²SCAN-D4": 10.6, "B2GP-PLYP-D3(BJ)": 10.62, "CCSD(T)": 10.67}, {"member": "IrOCl (X = Cl)", "note": "In the reference determinant of B2GP-PLYP-D3(BJ), IrOCl⁺ at the neutral's structure is a mixture of spins (⟨S²⟩ is 1.09, against 0.75 for a pure doublet), which makes B2GP-PLYP-D3(BJ) less sure. In the reference determinant of CCSD(T), IrOCl is a mixture of spins (⟨S²⟩ is 0.26, against 0.00 for a pure singlet), which makes CCSD(T) less sure.", "ωB97M-V": 10.15, "PBE0-D3(BJ)": 10.05, "r²SCAN-D4": 10.02, "B2GP-PLYP-D3(BJ)": 10.39, "CCSD(T)": 10.13}, {"member": "IrOBr (X = Br)", "note": "In the reference determinant of CCSD(T), IrOBr⁺ at the neutral's structure is a mixture of spins (⟨S²⟩ is 0.92, against 0.75 for a pure doublet), which makes CCSD(T) less sure. In the reference determinant of CCSD(T), IrOBr is a mixture of spins (⟨S²⟩ is 0.41, against 0.00 for a pure singlet), which makes CCSD(T) less sure.", "ωB97M-V": 9.92, "PBE0-D3(BJ)": 9.77, "r²SCAN-D4": 9.73, "B2GP-PLYP-D3(BJ)": 9.76, "CCSD(T)": 9.86}, {"member": "IrOI (X = I)", "note": "The methods disagree on the spin of IrOI: the triplet is lower in PBE0-D3(BJ), by up to 0.02 eV. The relaxed IrOI is taken as the singlet in every method. In ωB97M-V, IrOI⁺ at the neutral's structure is a mixture of spins (⟨S²⟩ is 1.11, against 0.75 for a pure doublet), and no energy is corrected for that. Its own record has more doubts.", "ωB97M-V": 9.46, "PBE0-D3(BJ)": 9.27, "r²SCAN-D4": 9.17, "B2GP-PLYP-D3(BJ)": 9.44, "CCSD(T)": 9.36}, {"member": "IrO(OH) (X = OH, hydroxo)", "note": "In the reference determinant of B2GP-PLYP-D3(BJ), IrO(OH)⁺ at the neutral's structure is a mixture of spins (⟨S²⟩ is 0.98, against 0.75 for a pure doublet), which makes B2GP-PLYP-D3(BJ) less sure.", "ωB97M-V": 9.71, "PBE0-D3(BJ)": 9.66, "r²SCAN-D4": 9.66, "B2GP-PLYP-D3(BJ)": 9.95, "CCSD(T)": 9.72}], "agreement": {"margin": 0.05, "all methods": {"on_each_member's_sign": {"agree": 6, "disagree": 0}, "on_each_pair's_order": {"agree": 13, "disagree": 2}}, "PBE0-D3(BJ) against ωB97M-V": {"on_each_member's_sign": {"agree": 6, "disagree": 0}, "on_each_pair's_order": {"agree": 14, "disagree": 1}, "mean_difference": -0.0917, "mean_absolute_difference_as_percent_of_the_mean_size": 0.9, "mean_absolute_difference_in_changes_between_members_as_percent_of_their_mean_size": 14.6}, "r²SCAN-D4 against ωB97M-V": {"on_each_member's_sign": {"agree": 6, "disagree": 0}, "on_each_pair's_order": {"agree": 14, "disagree": 1}, "mean_difference": -0.112, "mean_absolute_difference_as_percent_of_the_mean_size": 1.1, "mean_absolute_difference_in_changes_between_members_as_percent_of_their_mean_size": 24.6}, "B2GP-PLYP-D3(BJ) against ωB97M-V": {"on_each_member's_sign": {"agree": 6, "disagree": 0}, "on_each_pair's_order": {"agree": 13, "disagree": 1, "too_close_to_tell": 1}, "mean_difference": 0.0717, "mean_absolute_difference_as_percent_of_the_mean_size": 1.3, "mean_absolute_difference_in_changes_between_members_as_percent_of_their_mean_size": 34.0}, "CCSD(T) against ωB97M-V": {"on_each_member's_sign": {"agree": 6, "disagree": 0}, "on_each_pair's_order": {"agree": 14, "disagree": 0, "too_close_to_tell": 1}, "mean_difference": -0.01, "mean_absolute_difference_as_percent_of_the_mean_size": 0.5, "mean_absolute_difference_in_changes_between_members_as_percent_of_their_mean_size": 14.0}}}, {"quantity": "the adiabatic ionisation energy, in eV", "methods_and_checks": ["Single points in PySCF, in a triple-zeta basis with diffuse functions (quadruple zeta for CCSD(T)), on ωB97X-D3(BJ) structures, with a shared spin–orbit shift and, unless the value is vertical, zero-point energy. A member may never have been made. Each ion has the lowest form that any start reached. Other isomers weren't searched for, and may lie lower. The check that follows covers only the members that are marked as within it. On 23 measured adiabatic ionisation energies of transition metals' compounds (small oxides, carbonyls, Cp compounds and three monofluorides), ωB97M-V is off by a mean of 0.22 eV (2.9%), which passes the limit of 5% that was set beforehand, as do its trends."], "members": [{"member": "Ir(O)H (X = H)", "ωB97M-V": 9.34, "PBE0-D3(BJ)": 9.3, "r²SCAN-D4": 9.34, "B2GP-PLYP-D3(BJ)": 9.48, "CCSD(T)": 9.38}, {"member": "IrOF (X = F)", "note": "In B2GP-PLYP-D3(BJ) the adiabatic ionisation energy is above the vertical one, by up to 0.16 eV in electronic energy, which a method's own lowest structures and states couldn't give. These are single points on ωB97X-D3(BJ)'s, so at least one of the two values is poor there. In the reference determinant of B2GP-PLYP-D3(BJ), IrOF⁺ is a mixture of spins (⟨S²⟩ is 0.90, against 0.75 for a pure doublet), which makes B2GP-PLYP-D3(BJ) less sure.", "ωB97M-V": 10.57, "PBE0-D3(BJ)": 10.54, "r²SCAN-D4": 10.59, "B2GP-PLYP-D3(BJ)": 10.81, "CCSD(T)": 10.69}, {"member": "IrOCl (X = Cl)", "note": "In the reference determinant of CCSD(T), IrOCl is a mixture of spins (⟨S²⟩ is 0.26, against 0.00 for a pure singlet), which makes CCSD(T) less sure. In the reference determinant of B2GP-PLYP-D3(BJ), IrOCl⁺ is a mixture of spins (⟨S²⟩ is 0.99, against 0.75 for a pure doublet), which makes B2GP-PLYP-D3(BJ) less sure.", "ωB97M-V": 10.07, "PBE0-D3(BJ)": 9.97, "r²SCAN-D4": 9.95, "B2GP-PLYP-D3(BJ)": 10.2, "CCSD(T)": 10.15}, {"member": "IrOBr (X = Br)", "note": "In B2GP-PLYP-D3(BJ) the adiabatic ionisation energy is above the vertical one, by up to 0.16 eV in electronic energy, which a method's own lowest structures and states couldn't give. These are single points on ωB97X-D3(BJ)'s, so at least one of the two values is poor there. In the reference determinant of CCSD(T), IrOBr is a mixture of spins (⟨S²⟩ is 0.41, against 0.00 for a pure singlet), which makes CCSD(T) less sure. Its own record has more doubts.", "ωB97M-V": 9.82, "PBE0-D3(BJ)": 9.68, "r²SCAN-D4": 9.63, "B2GP-PLYP-D3(BJ)": 9.92, "CCSD(T)": 9.86}, {"member": "IrOI (X = I)", "note": "The methods disagree on the spin of IrOI: the triplet is lower in PBE0-D3(BJ), by up to 0.02 eV. The relaxed IrOI is taken as the singlet in every method. In ωB97M-V, IrOI is a mixture of spins (⟨S²⟩ is 0.40, against 0.00 for a pure singlet), and no energy is corrected for that. Its own record has more doubts.", "ωB97M-V": 9.36, "PBE0-D3(BJ)": 9.16, "r²SCAN-D4": 9.06, "B2GP-PLYP-D3(BJ)": 9.29, "CCSD(T)": 9.33}, {"member": "IrO(OH) (X = OH, hydroxo)", "ωB97M-V": 9.67, "PBE0-D3(BJ)": 9.62, "r²SCAN-D4": 9.66, "B2GP-PLYP-D3(BJ)": 9.68, "CCSD(T)": 9.75}], "agreement": {"margin": 0.05, "all methods": {"on_each_member's_sign": {"agree": 6, "disagree": 0}, "on_each_pair's_order": {"agree": 13, "disagree": 0, "too_close_to_tell": 2}}, "PBE0-D3(BJ) against ωB97M-V": {"on_each_member's_sign": {"agree": 6, "disagree": 0}, "on_each_pair's_order": {"agree": 14, "disagree": 0, "too_close_to_tell": 1}, "mean_difference": -0.0933, "mean_absolute_difference_as_percent_of_the_mean_size": 1.0, "mean_absolute_difference_in_changes_between_members_as_percent_of_their_mean_size": 14.2}, "r²SCAN-D4 against ωB97M-V": {"on_each_member's_sign": {"agree": 6, "disagree": 0}, "on_each_pair's_order": {"agree": 13, "disagree": 0, "too_close_to_tell": 2}, "mean_difference": -0.1, "mean_absolute_difference_as_percent_of_the_mean_size": 1.1, "mean_absolute_difference_in_changes_between_members_as_percent_of_their_mean_size": 27.0}, "B2GP-PLYP-D3(BJ) against ωB97M-V": {"on_each_member's_sign": {"agree": 6, "disagree": 0}, "on_each_pair's_order": {"agree": 14, "disagree": 0, "too_close_to_tell": 1}, "mean_difference": 0.0917, "mean_absolute_difference_as_percent_of_the_mean_size": 1.2, "mean_absolute_difference_in_changes_between_members_as_percent_of_their_mean_size": 23.4}, "CCSD(T) against ωB97M-V": {"on_each_member's_sign": {"agree": 6, "disagree": 0}, "on_each_pair's_order": {"agree": 14, "disagree": 0, "too_close_to_tell": 1}, "mean_difference": 0.055, "mean_absolute_difference_as_percent_of_the_mean_size": 0.7, "mean_absolute_difference_in_changes_between_members_as_percent_of_their_mean_size": 10.8}}}, {"quantity": "the adiabatic electron affinity, in eV", "methods_and_checks": ["Single points in PySCF, in a triple-zeta basis with diffuse functions (quadruple zeta for CCSD(T)), on ωB97X-D3(BJ) structures, with a shared spin–orbit shift and, unless the value is vertical, zero-point energy. A member may never have been made. Each ion has the lowest form that any start reached. Other isomers weren't searched for, and may lie lower. The check that follows covers only the members that are marked as within it. On 36 measured adiabatic electron affinities of transition metals' compounds (mostly oxides and carbonyls, with only two halides), ωB97M-V is off by a mean of 0.20 eV (9.8%), which passes the limit of 12% that was set beforehand, as do its trends."], "members": [{"member": "Ir(O)H (X = H)", "ωB97M-V": 2.07, "PBE0-D3(BJ)": 1.98, "r²SCAN-D4": 1.98, "B2GP-PLYP-D3(BJ)": 2.04, "CCSD(T)": 2.13}, {"member": "IrOF (X = F)", "ωB97M-V": 2.49, "PBE0-D3(BJ)": 2.49, "r²SCAN-D4": 2.42, "B2GP-PLYP-D3(BJ)": 2.32, "CCSD(T)": 2.38}, {"member": "IrOCl (X = Cl)", "note": "In the reference determinant of CCSD(T), IrOCl is a mixture of spins (⟨S²⟩ is 0.26, against 0.00 for a pure singlet), which makes CCSD(T) less sure. The quartet of IrOCl⁻ lies too close to its doublet to be sure of its spin. Its own record has more doubts.", "ωB97M-V": 2.69, "PBE0-D3(BJ)": 2.66, "r²SCAN-D4": 2.6, "B2GP-PLYP-D3(BJ)": 2.42, "CCSD(T)": 2.59}, {"member": "IrOBr (X = Br)", "note": "In the reference determinant of CCSD(T), IrOBr is a mixture of spins (⟨S²⟩ is 0.41, against 0.00 for a pure singlet), which makes CCSD(T) less sure. The quartet of IrOBr⁻ lies too close to its doublet to be sure of its spin. Its own record has more doubts.", "ωB97M-V": 2.73, "PBE0-D3(BJ)": 2.68, "r²SCAN-D4": 2.61, "B2GP-PLYP-D3(BJ)": 2.42, "CCSD(T)": 2.64}, {"member": "IrOI (X = I)", "note": "The methods disagree on the spin of IrOI: the triplet is lower in PBE0-D3(BJ), by up to 0.02 eV. The relaxed IrOI is taken as the singlet in every method. The methods disagree on the spin of IrOI⁻: the quartet is lower in ωB97M-V, by up to 0.02 eV. The relaxed IrOI⁻ is taken as the doublet in every method. Its own record has more doubts.", "ωB97M-V": 2.78, "PBE0-D3(BJ)": 2.7, "r²SCAN-D4": 2.64, "B2GP-PLYP-D3(BJ)": 2.62, "CCSD(T)": 2.7}, {"member": "IrO(OH) (X = OH, hydroxo)", "ωB97M-V": 1.96, "PBE0-D3(BJ)": 1.95, "r²SCAN-D4": 1.89, "B2GP-PLYP-D3(BJ)": 1.8, "CCSD(T)": 1.88}], "agreement": {"margin": 0.05, "all methods": {"on_each_member's_sign": {"agree": 6, "disagree": 0}, "on_each_pair's_order": {"agree": 11, "disagree": 0, "too_close_to_tell": 4}}, "PBE0-D3(BJ) against ωB97M-V": {"on_each_member's_sign": {"agree": 6, "disagree": 0}, "on_each_pair's_order": {"agree": 11, "disagree": 0, "too_close_to_tell": 4}, "mean_difference": -0.0433, "mean_absolute_difference_as_percent_of_the_mean_size": 1.8, "mean_absolute_difference_in_changes_between_members_as_percent_of_their_mean_size": 10.8}, "r²SCAN-D4 against ωB97M-V": {"on_each_member's_sign": {"agree": 6, "disagree": 0}, "on_each_pair's_order": {"agree": 12, "disagree": 0, "too_close_to_tell": 3}, "mean_difference": -0.0967, "mean_absolute_difference_as_percent_of_the_mean_size": 3.9, "mean_absolute_difference_in_changes_between_members_as_percent_of_their_mean_size": 8.0}, "B2GP-PLYP-D3(BJ) against ωB97M-V": {"on_each_member's_sign": {"agree": 6, "disagree": 0}, "on_each_pair's_order": {"agree": 13, "disagree": 0, "too_close_to_tell": 2}, "mean_difference": -0.183, "mean_absolute_difference_as_percent_of_the_mean_size": 7.5, "mean_absolute_difference_in_changes_between_members_as_percent_of_their_mean_size": 27.7}, "CCSD(T) against ωB97M-V": {"on_each_member's_sign": {"agree": 6, "disagree": 0}, "on_each_pair's_order": {"agree": 13, "disagree": 0, "too_close_to_tell": 2}, "mean_difference": -0.0667, "mean_absolute_difference_as_percent_of_the_mean_size": 3.5, "mean_absolute_difference_in_changes_between_members_as_percent_of_their_mean_size": 14.6}}}, {"quantity": "the peak of the total cross section for ionisation by electrons, in Å²", "methods_and_checks": ["The binary-encounter-Bethe (BEB) model, on PySCF's Hartree–Fock orbitals with its threshold moved to DFT's ionisation energy, or on G₀W₀'s levels from ωB97X-D3(BJ). Both have core potentials beyond Ne. On 1 measured peak cross section of a transition metal's compound, BEB on Hartree–Fock's levels is off by 0.30 Å² (2.0%), but that is too few to judge."], "members": [{"member": "Ir(O)H (X = H)", "BEB on Hartree–Fock's levels": 7.36, "BEB on G₀W₀'s levels": 8.66}, {"member": "IrOF (X = F)", "BEB on Hartree–Fock's levels": 6.72, "BEB on G₀W₀'s levels": 8.04}, {"member": "IrOCl (X = Cl)", "note": "In the reference determinant of CCSD(T), IrOCl is a mixture of spins (⟨S²⟩ is 0.26, against 0.00 for a pure singlet), which makes CCSD(T) less sure.", "BEB on Hartree–Fock's levels": 8.83, "BEB on G₀W₀'s levels": 10.4}, {"member": "IrOBr (X = Br)", "note": "In the reference determinant of CCSD(T), IrOBr is a mixture of spins (⟨S²⟩ is 0.41, against 0.00 for a pure singlet), which makes CCSD(T) less sure.", "BEB on Hartree–Fock's levels": 9.78, "BEB on G₀W₀'s levels": 11.4}, {"member": "IrOI (X = I)", "note": "The methods disagree on the spin of IrOI: the triplet is lower in PBE0-D3(BJ), by up to 0.02 eV. The relaxed IrOI is taken as the singlet in every method. In ωB97M-V, IrOI is a mixture of spins (⟨S²⟩ is 0.40, against 0.00 for a pure singlet), and no energy is corrected for that.", "BEB on Hartree–Fock's levels": 11.1, "BEB on G₀W₀'s levels": 12.7}, {"member": "IrO(OH) (X = OH, hydroxo)", "BEB on Hartree–Fock's levels": 7.93, "BEB on G₀W₀'s levels": 9.54}], "agreement": {"BEB on G₀W₀'s levels against BEB on Hartree–Fock's levels": {"on_each_member's_sign": {"agree": 6, "disagree": 0}, "on_each_pair's_order": {"agree": 15, "disagree": 0}, "mean_difference": 1.5, "mean_absolute_difference_as_percent_of_the_mean_size": 17.4, "mean_absolute_difference_in_changes_between_members_as_percent_of_their_mean_size": 8.3}}}, {"quantity": "the mean static electronic polarisability, in Å³", "methods_and_checks": ["ωB97M-V without its VV10 term, in PySCF, with all electrons in x2c-TZVPPall and diffuse functions. The polarisability is the electronic part alone, from the dipole in small static fields. The check that follows covers only the members that are marked as within it. On 16 measured polarisabilities (of hydrides, halides, three metallocenes and OsO4), ωB97M-V is off by a mean of 0.31 Å³ (3.6%), which passes the limit of 6% that was set beforehand, as do its trends."], "members": [{"member": "Ir(O)H (X = H)", "ωB97M-V": 6.7}, {"member": "IrOF (X = F)", "ωB97M-V": 5.86}, {"member": "IrOCl (X = Cl)", "note": "In the reference determinant of CCSD(T), IrOCl is a mixture of spins (⟨S²⟩ is 0.26, against 0.00 for a pure singlet), which makes CCSD(T) less sure.", "ωB97M-V": 8.06}, {"member": "IrOBr (X = Br)", "note": "In the reference determinant of CCSD(T), IrOBr is a mixture of spins (⟨S²⟩ is 0.41, against 0.00 for a pure singlet), which makes CCSD(T) less sure.", "ωB97M-V": 9.47}, {"member": "IrOI (X = I)", "note": "The methods disagree on the spin of IrOI: the triplet is lower in PBE0-D3(BJ), by up to 0.02 eV. The relaxed IrOI is taken as the singlet in every method. In ωB97M-V, IrOI is a mixture of spins (⟨S²⟩ is 0.40, against 0.00 for a pure singlet), and no energy is corrected for that.", "ωB97M-V": 11.8}, {"member": "IrO(OH) (X = OH, hydroxo)", "ωB97M-V": 6.74}]}]}